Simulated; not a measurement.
{"formula": "SrWON2", "space_group": "P1", "property": "orbital make-up of the electronic states", "method": {"name": "r²SCAN, with Löwdin's projections of the states", "program": "our DFT code", "known_error": "In our tests on 61 crystals, our DFT code and VASP agreed within 0.05 eV on a centre and 1 point on a share nine times in ten, but another choice of orbitals often changes a share by 10 to 60% of itself, and typically moves a centre by 0.1 eV, or by 0.3 for an early metal's d and 0.7 for a metal's p."}, "notes": ["Our DFT code projects the states on free atoms' orbitals, made orthogonal by Löwdin's method, and our own script averages over energy, so counts and shares are approximate.", "A shell's centre is the mean energy of the middle 80% of its filled states, over all its element's atoms, and its marks are the means around their 10% and 90% points. Its count includes its share of the bonds, so a formally empty shell has one too.", "What a shell has below the lowest energy that is counted, as in the 2s bands of N, O and F, is left out, so its count can be short.", "Energies are from the valence-band top, and states are counted down to −12 eV. A shell may have gaps between its marks, so its centre is a mean and needn't be a level. Weight in a distant band can pull a mark far out, and the centre too.", "The shares of the highest filled and the lowest empty state are means over any states that are degenerate with them. Those within 0.3 eV can differ, since a flatter band nearby can outweigh that state.", "The rest of the states lies in shells that aren't named, such as most elements' outer s, or in no orbital, as between the atoms. Most metals' empty p shells aren't projected on, so their neighbours' counts and shares take in part of that weight.", "The empty d shell of Sr is projected on for the shares, and not for the counts.", "The d shell of Sr is wide enough to take in part of the neighbours' states, so its weight in the filled states can be too high.", "These states are calculated without spin–orbit coupling, which would split W 5d."], "values": {"filled_shells": {"W 5d": {"electrons_per_atom": 3.4, "centre_eV": -4.54, "lower_mark_eV": -6.1, "upper_mark_eV": -2.3}, "O 2p": {"electrons_per_atom": 5.1, "centre_eV": -3.54, "lower_mark_eV": -6.0, "upper_mark_eV": -1.6}, "N 2p": {"electrons_per_atom": 4.2, "centre_eV": -3.04, "lower_mark_eV": -5.6, "upper_mark_eV": -0.8}}, "shares_within_0.3_eV_of_the_valence_band_top_percent": {"N 2p": 84, "O 2p": 8, "Sr 4d": 4, "W 5d": 3, "the rest": 2}, "shares_within_0.3_eV_of_the_conduction_band_bottom_percent": {"W 5d": 63, "N 2p": 26, "O 2p": 6, "Sr 4d": 3, "the rest": 2}, "shares_of_the_highest_filled_state_percent": {"N 2p": 89, "O 2p": 6, "Sr 4d": 2, "W 5d": 1, "the rest": 2}, "shares_of_the_lowest_empty_state_percent": {"W 5d": 56, "N 2p": 33, "O 2p": 5, "Sr 4d": 3, "the rest": 2}}, "structure": {"cell": {"a": 5.613, "b": 5.664, "c": 9.802, "alpha": 74.53, "beta": 73.71, "gamma": 60.72}, "sites": [["Sr", "1a", 0, 0, 0], ["Sr", "1a", 0.2345, 0.2729, 0.2445], ["Sr", "1a", 0.4874, 0.5349, 0.4836], ["Sr", "1a", 0.7432, 0.7678, 0.7451], ["W", "1a", 0.1028, 0.1576, 0.6115], ["W", "1a", 0.386, 0.3946, 0.8575], ["W", "1a", 0.6352, 0.6164, 0.1075], ["W", "1a", 0.8409, 0.9211, 0.3731], ["O", "1a", 0.2469, 0.7507, 0.2658], ["O", "1a", 0.2693, 0.1867, 0.7797], ["O", "1a", 0.4949, 0.0039, 0.036], ["O", "1a", 0.773, 0.7159, 0.2675], ["N", "1a", 0.0091, 0.5044, 0.5214], ["N", "1a", 0.2609, 0.7146, 0.7431], ["N", "1a", 0.4762, 0.5272, 0.0013], ["N", "1a", 0.5114, 1.0057, 0.5053], ["N", "1a", 0.7396, 0.2472, 0.2466], ["N", "1a", 0.7596, 0.2258, 0.7665], ["N", "1a", 0.9836, 0.507, 1.0007], ["N", "1a", 0.9972, 0.029, 0.4967]], "relaxed_in": "r²SCAN", "starting_structure": "a calculated one from the Open Quantum Materials Database"}, "ground_state": {"method": "r²SCAN", "program": "our DFT code", "energy_above_hull_meV_per_atom": 0, "magnetic_order": "none"}, "notes_on_the_results": {"notes": ["The remaining notes are on the crystal's structure and ground state.", "At its size, the gap in r²SCAN is typically 20 to 40% too narrow, by our tests, and can be under half the real one."]}, "run_times": {"this_property": ["Our DFT code, r²SCAN single point with density of states, 2 runs (20 atoms, 144 k-points, 864-point k-mesh for the density of states): 2.6 to 3.2 min each on 16 vCPUs (AMD EPYC).", "Of these, the runs added for the analysis of the shells (methods run: r²SCAN) used 42 vCPU-minutes.", "Of these, the runs added for the analysis of the band edges (methods run: r²SCAN) used 51 vCPU-minutes.", "A calculation may also rest on runs that weren't added for it."]}}